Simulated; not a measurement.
{"formula": "InVO4", "space_group": "Cmcm", "property": "a calculation that gave no result", "of": {"calculation": "a search for hops corrected by DFT", "settings": {"ion": "O", "by": "vacancy", "directions": 1}}, "method": {"name": "a search for hops corrected by DFT, for the crystal as relaxed in r²SCAN", "program": "UPET 0.3.1, and the DFT code"}, "notes": ["The remaining notes are on the crystal's structure and ground state.", "In our tests on thirteen oxides of pentavalent V, the gap in r²SCAN was from 13% narrower than the measured one to 30% wider, and more often wider."], "structure": {"cell": {"a": 5.745, "b": 8.523, "c": 6.645}, "sites": [["In", "4a", 0, 0, 0], ["V", "4c", 0, 0.3599, 0.25], ["O", "8f", 0, 0.248, 0.0458], ["O", "8g", 0.2431, 0.9752, 0.25]], "relaxed_in": "r²SCAN", "starting_structure": "a measured one from the Crystallography Open Database"}, "ground_state": {"method": "r²SCAN", "program": "dft", "energy_above_hull_meV_per_atom": 0, "magnetic_order": "none"}, "notes_on_the_results": {"notes": ["No barrier is given for O by vacancies, since one candidate hop's saddle wasn't reached or wasn't sought, and the learned potential's rough energy halfway along it leaves open that this hop gives a lower path. The search ran in the learned potential PET-OMat, in a supercell of 48 atoms that repeats every 8.8 Å, with the crystal's lattice held. The vacancy is made by removing O²⁻, against a uniform background charge. As the potential relaxes it in this supercell, without DFT, the vacancy is lowest at O1. It is 0.79 eV higher at O2. In r²SCAN, O1 is the lowest, and O2 is 0.58 eV higher. Energies are counted from the vacancy's lowest form, and the potential's values, in the same supercell, are in brackets. Those come from structures that the potential relaxed and DFT didn't. The vacancy's hop calculated in r²SCAN is one from O1 to O1, of 2.94 Å, with its saddle at −0.30 eV (0.89). The potential's own energies, on structures that it relaxed and DFT didn't, give 0.89 eV in this supercell. Taken as they stand, DFT's give a path along a at 0.30 eV above the saddle that has sunk lowest. That figure fails a check, so it may be far off, and doesn't count as a value. Within one search, any second potential only recalculates the energies, with no atom moved, and its figures aren't given here."]}, "run_times": {"this_calculation": ["The learned potential PET-MAD, relaxations and nudged elastic bands for a vacancy's hops (47 atoms, at least 7 paths, minima and saddles relaxed again with 287 atoms): 27 min on 16 vCPUs (Intel Xeon).", "The learned potential PET-OMat, relaxations and nudged elastic bands for a vacancy's hops (47 atoms, at least 8 paths, minima and saddles relaxed again with 287 atoms): 12 min on 16 vCPUs (Intel Xeon).", "The learned potential PET-OMat, finite-difference Hessian to precondition DFT's steps, 3 runs (47 atoms): 22 to 30 s each on 4 vCPUs (Intel Xeon), summing to 81 s.", "r²SCAN single point, 17 runs (47 atoms, 1 k-point, charged cell): 10 to 14 s each on 4 vCPUs (AMD EPYC), summing to 3.6 min.", "Together these used 11 vCPU-hours."]}}